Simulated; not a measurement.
{"material": "amorphous SiO₂/largely crystalline HfO₂ with an oxide layer of 50% Rb and 50% Sr, at 10.9×10¹⁴ cations/cm²", "family": "thinner and thicker dipole layers between amorphous silica and largely crystalline hafnia", "design": {"dopant": "Rb", "codopant": "Sr", "share": 50, "cations": 12}, "added_cations_1e14_per_cm2": {"Rb": 5.44, "Sr": 5.44}, "method": "Learned potentials made this structure. NEP89 quenched the two films, and PET-MAD relaxed them, and then, with every mass set to 25 u, melted the middle of the stack at 5000 K, held it at 3200 K for 4.5 ps, cooled it to 1400 K in 9 ps and then to 100 K, and relaxed it. r²SCAN at 500 eV (PAW, Γ point, dipole correction) then relaxed it for up to 12 steps, towards 0.12 eV/Å. Atoms tagged 0 stayed where the potentials put them, and those tagged 2 moved as one body. The undoped stacks' and crystalline oxides' values were calculated beforehand in the DFT code, with the same PAW files. A threshold shift is the vacuum step of a blank, which is the same stack with a layer of HfO₂, less this stack's. The blank's layer has as many cations as this one. What HSE06 adds to the blank is taken from a blank with eight. No cell was tested for whether bonds still join the silica to the hafnia.", "check_against_measurements": "At this dose the method failed its check. With La, Al and Y, mean shifts from the blank were 0.37 V off, where predicting no shift gives 0.29, though the three came out in the measured order. From the stack with no layer, which wasn't the check's zero, they were 0.20 V off. The measured values were interpolated or scaled from other doses, and the other elements and quantities are unchecked at this one. No measured shift was compared for Rb. Measured with Sr alone, in other stacks: the most negative of five caps of unknown dose (Kirsch et al., Applied Physics Letters, 2008), whose shifts were 0.25 to 0.6 V in size (Sivasubramani et al., VLSI Symposium 2007).", "limits": "There is no silicon channel, gate metal or fixed charge, and the layer was put at the interface by hand. The potentials have no explicit long-range electrostatics. PET-MAD's energies favour large dipoles more than r²SCAN's do, so it probably exaggerates differences between layers. The slab's free faces can set its gap. The melt's height is fixed by an assumed volume for each oxide, which the added thickness mostly repeats.", "note": "This is one small glass. Its step scatters from glass to glass by 0.6 to 1.2 V, depending on the layer, so only the mean of many is a prediction. A state's shares are as the DFT code divides it among the atoms, and another division would give other shares.", "zero_of_the_shifts": "The blank only adds HfO₂ to HfO₂, which should shift nothing, yet its vacuum step lies 0.41 ± 0.05 V from that of the stack with no layer, for an unknown cause. So the zero of these shifts is unsure by about that much, and those from the blank were mostly more negative than the measured ones.", "threshold_shift_of_all_cells_V": {"mean": -2.36, "standard_error": 0.113, "cells": 120, "mean_from_the_stack_with_no_layer": -1.944}, "r2SCAN": {"vacuum_step_hafnia_less_silica_eV": -0.281, "slab_gap_eV": 2.61, "highest_filled_state_shares": {"Si": 0.0, "O": 0.95, "Hf": 0.0, "Sr": 0.04, "Rb": 0.01}, "lowest_empty_state_shares": {"Si": 0.23, "O": 0.66, "Hf": 0.0, "Sr": 0.01, "Rb": 0.1}, "threshold_shift_V": -1.172, "largest_force_left_eV_per_angstrom": 0.103, "dopants": {"Rb": {"effective_coordination_number": 5.46, "oxygen_bond_angstrom": 2.909, "share_of_its_oxygens_on_Si": 0.86, "share_of_its_oxygens_on_Hf": 0.07}, "Sr": {"effective_coordination_number": 5.39, "oxygen_bond_angstrom": 2.523, "share_of_its_oxygens_on_Si": 0.21, "share_of_its_oxygens_on_Hf": 0.71}}, "Si_O_Si_bridges": 44, "oxygens_on_one_Si": 7, "O_O_bonds": 1}, "structure_from_the_learned_potentials": {"cell_angstrom": [10.5, 10.5, 31.0], "elements": "Si O O O O Si O Si O O O O O O O O Si O O O O Si Si O Si Si Si Si O O O O O O O O O Si O O O Si Si O O O Si O Si Si Si Si O O Si O O O O O O O Si Si O O Si Si O Si O O O O O O O Hf O O O O O O Hf Hf Hf Hf Hf Hf Hf O O Hf Hf Hf Hf Hf Hf Hf Hf Hf Hf O O O O O Hf O O O Hf O O Hf O O O O O O O O O O O O O Hf O O Hf O O O O O Hf O O O O O O Sr Rb O O O O Rb Sr Sr Sr O O O Sr Rb Sr Rb Rb O Rb", "tags": "000001100110010111111111100010001000000110111110011101001001010011111110221112121112121112222121111112212212211121221112221222122211222211122112111111111111111111111", "positions_angstrom": [[9.438, 1.567, 7.505], [3.667, 6.087, 7.665], [10.252, 8.343, 5.885], [7.912, 2.169, 7.658], [0.241, 3.894, 8.786], [0.311, 6.025, 11.662], [5.671, 2.135, 13.962], [0.986, 3.529, 7.413], [6.335, 0.138, 7.42], [6.87, 5.706, 11.605], [6.035, 10.195, 10.965], [3.45, 8.221, 9.188], [4.907, 9.695, 5.528], [0.429, 1.053, 11.517], [9.073, 8.654, 8.384], [1.514, 3.994, 13.929], [2.078, 5.538, 14.178], [7.244, 1.756, 11.85], [1.658, 6.129, 12.591], [6.978, 9.198, 13.475], [4.583, 10.227, 13.111], [6.456, 7.065, 10.816], [7.238, 2.339, 13.374], [1.355, 6.486, 15.215], [10.003, 4.912, 9.823], [6.342, 1.71, 7.775], [2.511, 9.424, 8.598], [1.383, 8.343, 6.088], [2.482, 2.694, 16.089], [2.467, 2.821, 7.536], [5.47, 8.047, 7.468], [5.261, 2.635, 6.959], [7.57, 3.913, 13.17], [9.355, 0.16, 6.725], [1.267, 4.969, 6.739], [10.402, 2.577, 6.649], [9.43, 6.233, 9.125], [3.481, 10.419, 5.94], [10.253, 1.352, 8.899], [1.721, 10.245, 9.716], [5.47, 6.543, 9.605], [2.72, 5.62, 6.418], [4.422, 1.351, 13.171], [8.761, 4.104, 10.618], [5.981, 1.877, 9.37], [5.414, 7.89, 11.792], [1.811, 2.574, 14.659], [7.583, 8.795, 6.14], [6.082, 9.27, 6.604], [6.034, 1.294, 10.859], [5.876, 9.368, 12.398], [9.338, 7.957, 9.848], [2.229, 6.995, 5.654], [9.655, 9.583, 10.416], [9.071, 9.065, 6.796], [2.196, 9.582, 5.37], [0.404, 1.759, 14.646], [1.453, 8.596, 7.694], [3.56, 4.339, 5.752], [7.792, 7.837, 10.476], [3.37, 10.364, 7.58], [0.03, 7.509, 11.037], [4.518, 7.212, 8.477], [3.714, 2.834, 6.438], [8.293, 1.701, 14.376], [9.431, 5.691, 12.583], [9.504, 2.155, 15.472], [8.19, 4.819, 11.967], [2.97, 1.805, 13.658], [0.148, 0.315, 10.163], [4.659, 1.866, 11.608], [3.457, 1.497, 5.509], [0.242, 9.778, 23.604], [3.746, 2.004, 23.812], [2.522, 9.648, 16.287], [0.118, 2.025, 18.993], [5.47, 8.307, 21.984], [7.245, 0.532, 25.193], [5.572, 3.248, 21.946], [7.241, 9.777, 23.606], [0.06, 9.441, 19.075], [3.473, 9.399, 20.197], [1.889, 3.256, 22.037], [5.493, 6.938, 25.624], [7.399, 4.365, 21.505], [3.744, 0.53, 25.191], [9.134, 0.49, 18.556], [7.351, 7.483, 21.359], [3.775, 7.582, 21.074], [1.993, 8.369, 24.088], [8.994, 3.122, 24.108], [8.992, 4.496, 25.577], [1.995, 1.682, 25.628], [9.111, 7.889, 18.772], [5.494, 8.368, 24.088], [0.283, 9.35, 21.2], [0.252, 2.264, 20.971], [5.546, 2.308, 19.513], [5.844, 5.654, 18.963], [3.651, 4.025, 21.354], [3.554, 0.35, 21.489], [7.243, 5.788, 25.203], [3.743, 5.789, 25.202], [5.963, 5.852, 21.281], [8.993, 6.937, 25.624], [5.492, 9.743, 25.555], [7.674, 6.547, 19.407], [1.991, 4.496, 25.577], [5.495, 3.12, 24.109], [5.393, 0.619, 20.705], [9.991, 6.624, 17.626], [9.628, 0.539, 20.823], [0.243, 5.788, 25.201], [3.571, 9.279, 17.259], [3.742, 4.528, 23.623], [0.244, 0.532, 25.191], [7.392, 1.261, 19.106], [4.459, 4.23, 19.473], [8.284, 9.283, 17.643], [0.242, 4.53, 23.622], [5.493, 4.496, 25.577], [7.244, 4.53, 23.622], [2.003, 8.387, 22.01], [0.244, 2.007, 23.813], [8.996, 9.741, 25.556], [1.992, 6.938, 25.622], [7.061, 3.881, 19.567], [3.744, 7.252, 23.807], [0.242, 7.251, 23.805], [8.994, 8.367, 24.089], [3.522, 2.143, 20.441], [8.752, 5.861, 21.801], [1.995, 3.12, 24.108], [8.994, 1.68, 25.63], [7.243, 7.251, 23.805], [7.246, 2.006, 23.814], [0.134, 4.324, 20.332], [8.906, 2.952, 21.952], [0.369, 5.76, 21.552], [5.496, 1.681, 25.631], [1.995, 9.743, 25.557], [4.545, 7.18, 19.269], [9.046, 8.558, 22.079], [3.739, 9.777, 23.603], [7.54, 8.975, 20.123], [9.374, 4.265, 18.213], [4.258, 4.945, 11.819], [3.672, 5.406, 14.373], [1.548, 0.594, 21.343], [2.61, 5.832, 21.245], [9.432, 1.122, 16.693], [2.104, 9.063, 12.408], [1.734, 7.61, 17.323], [5.724, 9.646, 18.617], [2.426, 1.021, 17.887], [5.922, 5.475, 17.05], [0.097, 7.327, 20.389], [4.845, 1.764, 17.824], [4.706, 3.664, 16.091], [9.486, 9.928, 13.304], [7.514, 0.553, 21.643], [8.843, 6.282, 15.22], [5.086, 7.712, 15.344], [9.332, 3.663, 15.896], [2.143, 2.704, 10.643]]}, "structure_after_r2SCAN": {"cell_angstrom": [10.5, 10.5, 31.0], "elements": "Si O O O O Si O Si O O O O O O O O Si O O O O Si Si O Si Si Si Si O O O O O O O O O Si O O O Si Si O O O Si O Si Si Si Si O O Si O O O O O O O Si Si O O Si Si O Si O O O O O O O Hf O O O O O O Hf Hf Hf Hf Hf Hf Hf O O Hf Hf Hf Hf Hf Hf Hf Hf Hf Hf O O O O O Hf O O O Hf O O Hf O O O O O O O O O O O O O Hf O O Hf O O O O O Hf O O O O O O Sr Rb O O O O Rb Sr Sr Sr O O O Sr Rb Sr Rb Rb O Rb", "tags": "000001100110010111111111100010001000000110111110011101001001010011111110221112121112121112222121111112212212211121221112221222122211222211122112111111111111111111111", "positions_angstrom": [[9.438, 1.567, 7.505], [3.667, 6.087, 7.665], [10.252, 8.343, 5.885], [7.912, 2.169, 7.658], [0.241, 3.894, 8.786], [0.311, 6.005, 11.628], [5.665, 2.104, 13.915], [0.986, 3.529, 7.413], [6.335, 0.138, 7.42], [6.906, 5.716, 11.598], [6.0, 10.168, 10.905], [3.45, 8.221, 9.188], [4.907, 9.695, 5.528], [0.404, 1.057, 11.524], [9.073, 8.654, 8.384], [1.485, 3.94, 13.854], [2.078, 5.479, 14.074], [7.203, 1.744, 11.795], [1.716, 6.018, 12.453], [7.019, 9.21, 13.397], [4.595, 10.195, 13.084], [6.461, 7.062, 10.806], [7.227, 2.302, 13.324], [1.334, 6.497, 15.026], [9.968, 4.895, 9.798], [6.342, 1.71, 7.775], [2.511, 9.424, 8.598], [1.383, 8.343, 6.088], [2.423, 2.694, 16.069], [2.467, 2.821, 7.536], [5.47, 8.047, 7.468], [5.261, 2.635, 6.959], [7.556, 3.882, 13.129], [9.355, 0.16, 6.725], [1.267, 4.969, 6.739], [10.402, 2.577, 6.649], [9.43, 6.233, 9.125], [3.481, 10.419, 5.94], [10.253, 1.352, 8.899], [1.724, 10.246, 9.716], [5.474, 6.531, 9.596], [2.72, 5.62, 6.418], [4.409, 1.314, 13.148], [8.744, 4.074, 10.594], [5.953, 1.88, 9.353], [5.415, 7.872, 11.784], [1.788, 2.54, 14.63], [7.583, 8.795, 6.14], [6.082, 9.27, 6.604], [5.987, 1.27, 10.827], [5.887, 9.36, 12.355], [9.336, 7.967, 9.852], [2.229, 6.995, 5.654], [9.676, 9.574, 10.41], [9.071, 9.065, 6.796], [2.196, 9.582, 5.37], [0.402, 1.699, 14.587], [1.453, 8.596, 7.694], [3.56, 4.339, 5.752], [7.79, 7.844, 10.463], [3.37, 10.364, 7.58], [0.031, 7.492, 11.022], [4.518, 7.212, 8.477], [3.714, 2.834, 6.438], [8.297, 1.646, 14.287], [9.457, 5.643, 12.559], [9.494, 2.101, 15.392], [8.197, 4.794, 11.95], [2.969, 1.774, 13.653], [0.158, 0.316, 10.168], [4.61, 1.822, 11.578], [3.457, 1.497, 5.509], [0.21, 9.676, 23.477], [3.714, 1.902, 23.686], [2.504, 9.583, 16.093], [0.098, 1.932, 18.894], [5.44, 8.207, 21.858], [7.213, 0.43, 25.066], [5.539, 3.152, 21.812], [7.209, 9.675, 23.479], [0.053, 9.353, 18.946], [3.443, 9.313, 20.091], [1.867, 3.144, 21.917], [5.461, 6.836, 25.497], [7.366, 4.268, 21.386], [3.712, 0.428, 25.065], [9.104, 0.39, 18.456], [7.327, 7.4, 21.234], [3.748, 7.49, 20.953], [1.961, 8.267, 23.962], [8.962, 3.02, 23.982], [8.96, 4.394, 25.451], [1.963, 1.58, 25.501], [9.106, 7.788, 18.644], [5.462, 8.266, 23.962], [0.258, 9.249, 21.074], [0.224, 2.164, 20.865], [5.524, 2.213, 19.397], [5.827, 5.572, 18.847], [3.614, 3.923, 21.217], [3.522, 0.268, 21.38], [7.211, 5.686, 25.076], [3.711, 5.687, 25.076], [5.947, 5.758, 21.148], [8.961, 6.835, 25.497], [5.46, 9.641, 25.429], [7.658, 6.457, 19.28], [1.959, 4.394, 25.45], [5.462, 3.018, 23.982], [5.362, 0.526, 20.593], [9.984, 6.526, 17.502], [9.6, 0.433, 20.695], [0.211, 5.686, 25.075], [3.534, 9.211, 17.124], [3.709, 4.426, 23.497], [0.212, 0.43, 25.065], [7.366, 1.175, 18.994], [4.436, 4.142, 19.334], [8.286, 9.191, 17.517], [0.21, 4.428, 23.495], [5.461, 4.394, 25.45], [7.212, 4.428, 23.496], [1.965, 8.275, 21.887], [0.212, 1.904, 23.686], [8.964, 9.639, 25.43], [1.96, 6.836, 25.495], [7.03, 3.796, 19.442], [3.712, 7.15, 23.68], [0.21, 7.149, 23.678], [8.962, 8.265, 23.962], [3.488, 2.046, 20.298], [8.721, 5.759, 21.684], [1.963, 3.018, 23.982], [8.962, 1.578, 25.504], [7.211, 7.149, 23.679], [7.213, 1.904, 23.687], [0.117, 4.233, 20.243], [8.867, 2.844, 21.824], [0.333, 5.676, 21.454], [5.464, 1.579, 25.504], [1.962, 9.641, 25.43], [4.528, 7.094, 19.155], [9.022, 8.459, 21.951], [3.707, 9.675, 23.477], [7.509, 8.882, 19.997], [9.368, 4.17, 18.128], [4.391, 4.819, 11.833], [3.661, 5.322, 14.298], [1.519, 0.493, 21.229], [2.592, 5.732, 21.114], [9.402, 1.065, 16.602], [2.138, 8.992, 12.487], [1.725, 7.572, 17.168], [5.657, 9.553, 18.504], [2.395, 0.889, 17.778], [5.912, 5.419, 16.931], [0.06, 7.229, 20.267], [4.824, 1.656, 17.712], [4.672, 3.583, 16.07], [9.534, 9.853, 13.343], [7.483, 0.457, 21.522], [8.735, 6.229, 15.176], [5.015, 7.681, 15.246], [9.327, 3.614, 15.793], [2.013, 2.836, 10.854]]}, "run_times": ["melt and quench of 2 cells with the learned potential PET-MAD, 64 runs (165 atoms): 2,137 to 5,387 s each on 4 vCPUs (AMD EPYC, Intel Xeon).", "r²SCAN relaxation, 121 runs (165 atoms): 129 to 1,321 s each on 16 vCPUs (AMD EPYC, Intel Xeon).", "HSE06 single point, 4 runs (165 atoms): 450 to 978 s each on 16 vCPUs (AMD EPYC, Intel Xeon)."]}